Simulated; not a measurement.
{"formula": "C6H15CdN9O3", "space_group": "Cc", "property": "orbital make-up of the electronic states", "method": {"name": "r²SCAN+rVV10, with Löwdin's projections of the states", "program": "our DFT code", "known_error": "In our tests on 61 crystals, our DFT code and VASP agreed within 0.05 eV on a centre and 1 point on a share nine times in ten, but another choice of orbitals often changes a share by 10 to 60% of itself, and typically moves a centre by 0.1 eV, or by 0.3 for an early metal's d and 0.7 for a metal's p."}, "notes": ["Our DFT code projects the states on free atoms' orbitals, made orthogonal by Löwdin's method, and our own script averages over energy, so counts and shares are approximate.", "A shell's centre is the mean energy of the middle 80% of its filled states, over all its element's atoms, and its marks are the means around their 10% and 90% points. Its count includes its share of the bonds, so a formally empty shell has one too.", "What a shell has below the lowest energy that is counted, as in the 2s bands of N, O and F, is left out, so its count can be short.", "In our tests against measurement (in arXiv:1505.05245 and arXiv:2007.11150), r²SCAN put the d states of Zn and Cd 1.6 to 3.2 eV too high.", "Energies are from the valence-band top, and states are counted down to −12 eV, or −17 for Cd 4d. A shell may have gaps between its marks, so its centre is a mean and needn't be a level. Weight in a distant band can pull a mark far out, and the centre too.", "The shares of the highest filled and the lowest empty state are means over any states that are degenerate with them. Those within 0.3 eV can differ, since a flatter band nearby can outweigh that state.", "The rest of the states lies in shells that aren't named, such as most elements' outer s, or in no orbital, as between the atoms. Most metals' empty p shells aren't projected on, so their neighbours' counts and shares take in part of that weight.", "The remaining notes are on the crystal's structure and ground state.", "In a crystal of molecules, the gap in r²SCAN+rVV10 was typically 35 to 45% narrower than by G₀W₀ in our tests."], "values": {"filled_shells": {"Cd 4d": {"electrons_per_atom": 10.0, "centre_eV": -6.26, "lower_mark_eV": -7.1, "upper_mark_eV": -4.5}, "C 2p": {"electrons_per_atom": 2.8, "centre_eV": -4.85, "lower_mark_eV": -9.4, "upper_mark_eV": -1.6}, "O 2p": {"electrons_per_atom": 5.1, "centre_eV": -4.04, "lower_mark_eV": -7.7, "upper_mark_eV": -1.5}, "N 2p": {"electrons_per_atom": 3.4, "centre_eV": -3.92, "lower_mark_eV": -9.8, "upper_mark_eV": -1.0}, "H 1s": {"electrons_per_atom": 0.6, "centre_eV": -5.5, "lower_mark_eV": -9.4, "upper_mark_eV": -2.1}}, "shares_within_0.3_eV_of_the_valence_band_top_percent": {"N 2p": 60, "H 1s": 12, "C 2p": 7, "Cd 4d": 6, "O 2p": 4, "the rest": 11}, "shares_within_0.3_eV_of_the_conduction_band_bottom_percent": {"N 2p": 87, "H 1s": 3, "C 2p": 1, "O 2p": 1, "the rest": 7}, "shares_of_the_highest_filled_state_percent": {"N 2p": 63, "H 1s": 11, "C 2p": 7, "Cd 4d": 6, "O 2p": 5, "the rest": 9}, "shares_of_the_lowest_empty_state_percent": {"N 2p": 81, "H 1s": 6, "C 2p": 2, "O 2p": 1, "the rest": 10}}, "structure": {"cell": {"a": 13.029, "b": 7.566, "c": 12.29, "beta": 98.97}, "sites": [["Cd", "4a", 0.008, 0.1494, -0.0029], ["C", "4a", 0.0014, 0.5074, 0.8098], ["C", "4a", 0.0639, 0.463, 0.4202], ["C", "4a", 0.3038, 0.3566, 0.3102], ["C", "4a", 0.3045, 0.4423, 0.81], ["C", "4a", 0.3341, 0.3545, 0.9185], ["C", "4a", 0.3979, 0.0858, 0.3112], ["O", "4a", 0.1158, 0.0206, 0.8716], ["O", "4a", 0.1224, 0.0159, 0.1431], ["O", "4a", 0.3747, 0.2052, 0.5846], ["N", "4a", 0.0807, 0.4189, 0.0025], ["N", "4a", 0.1121, 0.3129, 0.4525], ["N", "4a", 0.1402, 0.4983, 0.0866], ["N", "4a", 0.1591, 0.3411, 0.5563], ["N", "4a", 0.2929, 0.2038, 0.9474], ["N", "4a", 0.3459, 0.1622, 0.0465], ["N", "4a", 0.4156, 0.2829, 0.0779], ["N", "4a", 0.4094, 0.406, 0.9988], ["N", "4a", 0.4085, 0.2784, 0.3248], ["H", "4a", 0.0468, 0.4334, 0.7571], ["H", "4a", 0.114, 0.0117, 0.2211], ["H", "4a", 0.1203, 0.1041, 0.3984], ["H", "4a", 0.1352, 0.1064, 0.6241], ["H", "4a", 0.1843, 0.0787, 0.8966], ["H", "4a", 0.2273, 0.3959, 0.7743], ["H", "4a", 0.2649, 0.3072, 0.3764], ["H", "4a", 0.2589, 0.312, 0.2321], ["H", "4a", 0.305, 0.2546, 0.5808], ["H", "4a", 0.3645, 0.0763, 0.5772], ["H", "4a", 0.346, 0.0562, 0.2345], ["H", "4a", 0.3565, 0.3956, 0.7538], ["H", "4a", 0.3606, 0.0362, 0.3784], ["H", "4a", 0.4443, 0.323, 0.2618], ["H", "4a", 0.4867, 0.1359, 0.77]], "relaxed_in": "r²SCAN+rVV10", "starting_structure": "a measured one from the Crystallography Open Database"}, "ground_state": {"method": "r²SCAN+rVV10", "program": "our DFT code", "energy_above_hull_meV_per_atom": 181, "magnetic_order": "none"}, "notes_on_the_results": {"notes": ["The remaining notes are on the crystal's structure and ground state.", "Its volume ends 8% smaller than in the measured structure from which it began. The calculation leaves out thermal and zero-point expansion."]}, "run_times": {"this_property": ["Our DFT code, r²SCAN+rVV10 single point with density of states (68 atoms, 48 k-points, 405-point k-mesh for the density of states): 3.0 min on 16 vCPUs (AMD EPYC)."]}}